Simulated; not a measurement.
{"material": "amorphous SiO₂/largely crystalline HfO₂ with an oxide layer of 75% Li and 25% Sr", "family": "dipole layers between amorphous silica and largely crystalline hafnia", "design": {"dopant": "Sr", "codopant": "Li", "share": 75}, "added_cations_1e14_per_cm2": {"Li": 5.44, "Sr": 1.81}, "method": "Learned potentials made this structure. NEP89 quenched the two films, and PET-MAD relaxed them, and then, with every mass set to 25 u, melted the middle of the stack at 5000 K, held it at 3200 K for 4.5 ps, cooled it to 1400 K in 9 ps and then to 100 K, and relaxed it. r²SCAN at 500 eV (PAW, Γ point, dipole correction) then relaxed it for up to 12 steps, towards 0.12 eV/Å. Atoms tagged 0 stayed where the potentials put them, and those tagged 2 moved as one body. The undoped stacks' and crystalline oxides' values were calculated beforehand in the DFT code, with the same PAW files. A threshold shift is the vacuum step of a blank, which is the same stack with a layer of HfO₂, less this stack's.", "check_against_measurements": "This method missed its check: for six elements, differences between mean shifts were 0.32 V off, where 0.25 was allowed and predicting no change gives 0.44. That supports a large change's direction, and not its size. The other quantities are unchecked. No measured shift was compared for Li. Measured with Sr alone, in other stacks: the most negative of five caps of unknown dose (Kirsch et al., Applied Physics Letters, 2008), whose shifts were 0.25 to 0.6 V in size (Sivasubramani et al., VLSI Symposium 2007).", "limits": "There is no silicon channel, gate metal or fixed charge, and the layer was put at the interface by hand. The potentials have no explicit long-range electrostatics. PET-MAD's energies favour large dipoles more than r²SCAN's do, so it probably exaggerates differences between layers. The slab's free faces can set its gap. The melt's height is fixed by an assumed volume for each oxide, which the added thickness mostly repeats.", "note": "This is one small glass. Its step scatters from glass to glass by 0.6 to 1.2 V, depending on the layer, so only the mean of many is a prediction. A state's shares are as the DFT code divides it among the atoms, and another division would give other shares.", "zero_of_the_shifts": "The blank only adds HfO₂ to HfO₂, which should shift nothing, yet its vacuum step lies 0.26 ± 0.05 V from that of the stack with no layer, for an unknown cause. So the zero of these shifts is unsure by about that much, and those from the blank were mostly more negative than the measured ones.", "threshold_shift_of_all_cells_V": {"mean": -1.035, "standard_error": 0.076, "cells": 128, "mean_from_the_stack_with_no_layer": -0.77}, "r2SCAN": {"vacuum_step_hafnia_less_silica_eV": -0.778, "slab_gap_eV": 3.966, "highest_filled_state_shares": {"Si": 0.03, "O": 0.92, "Hf": 0.01, "Sr": 0.0, "Li": 0.05}, "lowest_empty_state_shares": {"Si": 0.0, "O": 0.39, "Hf": 0.61, "Sr": 0.0, "Li": 0.0}, "threshold_shift_V": -1.314, "largest_force_left_eV_per_angstrom": 0.096, "dopants": {"Li": {"effective_coordination_number": 2.92, "oxygen_bond_angstrom": 1.918, "share_of_its_oxygens_on_Si": 0.85, "share_of_its_oxygens_on_Hf": 0.31}, "Sr": {"effective_coordination_number": 5.78, "oxygen_bond_angstrom": 2.557, "share_of_its_oxygens_on_Si": 0.73, "share_of_its_oxygens_on_Hf": 0.36}}, "Si_O_Si_bridges": 42, "oxygens_on_one_Si": 12, "O_O_bonds": 0}, "structure_from_the_learned_potentials": {"cell_angstrom": [10.5, 10.5, 28.0], "elements": "Si O Si Si Si O O O O Si O O Si O O O O O Si O O Si O O Si Si O Si O Si O O O O Si O O Si O Si O O O Si Si O Si Si Si O Si O O O Si O O O O O O O O Si O O O O O Si O O O Hf Hf Hf Hf Hf Hf O Hf O Hf O O O O O Hf Hf O O O O Hf O O O Hf O O O O O Hf O O O O Hf Hf Hf Hf O O O O O O O O Hf O Hf O O O Hf O O O O Hf O O O O Hf O Hf O O Hf O Sr Li Li O O O O Li Li Li Sr O Li", "tags": "1111011000111011111000110010011000100100011110010011110001100100001101111212212111112121222112222111121212112122121122111121122111221122222212221111111111111", "positions_angstrom": [[8.039, 9.284, 12.206], [9.165, 1.951, 14.839], [7.303, 8.23, 15.054], [2.428, 7.53, 9.621], [8.864, 7.868, 6.557], [0.95, 9.794, 14.248], [1.664, 6.686, 10.73], [5.533, 2.681, 6.895], [7.373, 4.471, 6.255], [2.384, 2.802, 9.11], [2.011, 7.533, 15.131], [9.249, 4.077, 10.491], [4.992, 6.002, 11.915], [10.433, 10.126, 8.786], [5.148, 10.145, 10.652], [9.173, 1.473, 9.989], [7.798, 8.348, 10.829], [3.388, 1.761, 9.888], [7.39, 7.6, 9.442], [9.747, 3.645, 5.606], [7.304, 3.575, 8.699], [9.928, 2.061, 5.986], [6.241, 5.63, 12.802], [9.515, 8.839, 12.562], [4.35, 5.27, 9.015], [6.373, 3.944, 7.405], [3.192, 8.883, 10.046], [0.784, 9.171, 7.773], [3.167, 4.187, 8.895], [2.034, 6.63, 12.335], [10.024, 2.391, 12.313], [6.188, 0.344, 5.876], [8.029, 0.079, 7.721], [1.421, 7.861, 8.459], [10.051, 2.654, 10.707], [2.064, 2.247, 7.647], [4.922, 0.519, 8.229], [6.429, 1.446, 12.178], [10.311, 8.581, 6.636], [8.949, 4.845, 6.388], [3.718, 6.763, 9.094], [2.215, 8.219, 12.689], [7.112, 8.889, 13.541], [8.433, 4.638, 9.218], [4.84, 1.018, 9.828], [1.906, 10.106, 7.09], [2.13, 1.106, 6.514], [8.862, 2.778, 13.478], [5.07, 1.144, 6.728], [5.334, 5.141, 7.746], [4.796, 8.613, 10.315], [5.011, 7.635, 11.577], [5.906, 1.942, 10.656], [7.762, 6.019, 9.78], [7.746, 10.481, 6.116], [3.649, 1.097, 5.93], [9.071, 6.394, 5.882], [5.057, 5.16, 10.473], [5.288, 1.062, 13.198], [9.815, 1.931, 7.615], [0.899, 1.515, 5.515], [3.614, 9.676, 14.487], [9.45, 4.824, 7.944], [9.256, 0.728, 8.554], [8.181, 7.773, 8.042], [7.981, 8.925, 5.676], [3.455, 5.808, 12.526], [7.366, 2.652, 12.823], [8.751, 1.072, 5.398], [2.285, 8.89, 14.236], [5.869, 8.075, 9.174], [1.03, 2.843, 10.043], [8.666, 7.311, 15.026], [7.182, 9.021, 22.172], [5.188, 7.337, 17.216], [8.932, 6.437, 21.073], [5.43, 1.186, 21.071], [3.648, 4.718, 18.486], [5.43, 6.435, 21.075], [0.397, 8.568, 17.338], [7.189, 4.849, 18.444], [8.922, 0.983, 18.853], [8.912, 2.262, 16.954], [5.322, 6.162, 18.943], [1.929, 10.316, 22.542], [0.21, 3.397, 16.841], [0.185, 5.029, 20.594], [1.897, 6.136, 18.91], [0.182, 9.024, 22.173], [1.93, 6.436, 21.078], [0.178, 10.278, 20.589], [1.948, 0.589, 18.816], [5.478, 3.658, 18.801], [3.679, 10.273, 20.587], [0.182, 3.772, 22.175], [7.182, 2.299, 20.783], [1.929, 2.622, 22.599], [7.151, 6.458, 17.223], [9.018, 7.421, 17.245], [3.776, 3.385, 16.908], [9.017, 6.155, 18.926], [8.932, 7.873, 22.6], [3.863, 0.922, 16.944], [5.43, 10.314, 22.544], [7.266, 10.138, 18.335], [0.182, 7.554, 20.783], [0.126, 6.024, 16.856], [7.15, 1.074, 16.925], [8.929, 10.315, 22.548], [3.859, 10.184, 18.475], [8.932, 1.186, 21.073], [3.682, 9.022, 22.171], [0.036, 10.183, 18.47], [1.931, 7.876, 22.602], [5.507, 0.965, 18.948], [1.968, 2.166, 15.095], [7.183, 10.272, 20.587], [3.68, 7.548, 20.786], [8.843, 8.904, 18.695], [5.618, 8.978, 18.346], [7.744, 9.054, 16.438], [5.489, 2.318, 17.321], [0.181, 2.306, 20.78], [2.023, 2.133, 17.012], [8.879, 3.646, 18.542], [7.182, 7.548, 20.784], [8.928, 5.064, 22.545], [1.878, 7.201, 17.054], [1.932, 3.56, 18.661], [3.306, 8.506, 17.608], [5.431, 2.622, 22.597], [3.677, 5.021, 20.592], [0.177, 4.696, 18.457], [7.071, 3.58, 16.74], [7.179, 5.022, 20.589], [3.68, 2.299, 20.784], [5.429, 5.063, 22.547], [3.68, 3.77, 22.175], [8.933, 2.623, 22.601], [1.928, 1.188, 21.069], [3.645, 6.026, 16.905], [5.431, 7.873, 22.598], [7.181, 3.77, 22.173], [1.931, 5.065, 22.554], [0.849, 4.367, 14.699], [0.436, 0.92, 14.9], [5.17, 9.682, 13.574], [0.107, 0.901, 16.908], [0.764, 5.956, 12.992], [5.807, 7.706, 15.355], [8.964, 4.333, 13.854], [10.11, 8.49, 14.333], [0.686, 9.527, 12.384], [6.904, 4.432, 13.998], [8.854, 6.219, 12.428], [7.588, 0.285, 11.906], [3.596, 1.049, 14.34]]}, "structure_after_r2SCAN": {"cell_angstrom": [10.5, 10.5, 28.0], "elements": "Si O Si Si Si O O O O Si O O Si O O O O O Si O O Si O O Si Si O Si O Si O O O O Si O O Si O Si O O O Si Si O Si Si Si O Si O O O Si O O O O O O O O Si O O O O O Si O O O Hf Hf Hf Hf Hf Hf O Hf O Hf O O O O O Hf Hf O O O O Hf O O O Hf O O O O O Hf O O O O Hf Hf Hf Hf O O O O O O O O Hf O Hf O O O Hf O O O O Hf O O O O Hf O Hf O O Hf O Sr Li Li O O O O Li Li Li Sr O Li", "tags": "1111011000111011111000110010011000100100011110010011110001100100001101111212212111112121222112222111121212112122121122111121122111221122222212221111111111111", "positions_angstrom": [[8.17, 9.214, 12.136], [9.308, 1.723, 14.709], [7.486, 8.011, 14.93], [2.404, 7.481, 9.624], [8.864, 7.868, 6.557], [1.117, 9.556, 14.207], [1.652, 6.525, 10.648], [5.533, 2.681, 6.895], [7.373, 4.471, 6.255], [2.384, 2.802, 9.11], [2.272, 7.26, 14.961], [9.26, 4.063, 10.483], [5.034, 5.922, 11.896], [10.433, 10.126, 8.786], [5.111, 10.096, 10.642], [9.156, 1.479, 9.977], [7.868, 8.293, 10.787], [3.398, 1.762, 9.891], [7.391, 7.568, 9.43], [9.747, 3.645, 5.606], [7.304, 3.575, 8.699], [9.928, 2.061, 5.986], [6.275, 5.515, 12.781], [9.666, 8.82, 12.445], [4.35, 5.27, 9.015], [6.373, 3.944, 7.405], [3.161, 8.819, 10.107], [0.784, 9.171, 7.773], [3.167, 4.187, 8.895], [2.052, 6.454, 12.251], [10.109, 2.349, 12.269], [6.188, 0.344, 5.876], [8.029, 0.079, 7.721], [1.421, 7.861, 8.459], [10.064, 2.64, 10.678], [2.064, 2.247, 7.647], [4.922, 0.519, 8.229], [6.506, 1.345, 12.135], [10.311, 8.581, 6.636], [8.949, 4.845, 6.388], [3.718, 6.763, 9.094], [2.252, 8.041, 12.562], [7.279, 8.751, 13.461], [8.436, 4.624, 9.212], [4.834, 0.982, 9.831], [1.906, 10.106, 7.09], [2.13, 1.106, 6.514], [8.935, 2.648, 13.443], [5.07, 1.144, 6.728], [5.334, 5.141, 7.746], [4.777, 8.551, 10.332], [5.043, 7.566, 11.586], [5.941, 1.869, 10.643], [7.758, 5.992, 9.763], [7.746, 10.481, 6.116], [3.649, 1.097, 5.93], [9.071, 6.394, 5.882], [5.109, 5.134, 10.433], [5.404, 0.928, 13.178], [9.815, 1.931, 7.615], [0.899, 1.515, 5.515], [3.786, 9.445, 14.298], [9.45, 4.824, 7.944], [9.256, 0.728, 8.554], [8.181, 7.773, 8.042], [7.981, 8.925, 5.676], [3.486, 5.664, 12.442], [7.446, 2.545, 12.775], [8.751, 1.072, 5.398], [2.449, 8.657, 14.117], [5.87, 8.048, 9.189], [1.033, 2.839, 10.021], [8.842, 7.088, 14.833], [7.416, 8.648, 21.983], [5.394, 7.012, 17.062], [9.166, 6.063, 20.884], [5.663, 0.812, 20.881], [3.868, 4.373, 18.293], [5.663, 6.061, 20.885], [0.629, 8.232, 17.164], [7.4, 4.519, 18.248], [9.151, 0.639, 18.681], [9.12, 1.943, 16.829], [5.552, 5.81, 18.752], [2.162, 9.942, 22.352], [0.422, 3.078, 16.678], [0.418, 4.655, 20.404], [2.121, 5.788, 18.716], [0.415, 8.65, 21.983], [2.163, 6.062, 20.888], [0.411, 9.904, 20.399], [2.17, 0.251, 18.632], [5.696, 3.312, 18.617], [3.912, 9.899, 20.397], [0.414, 3.398, 21.985], [7.415, 1.925, 20.593], [2.162, 2.248, 22.409], [7.375, 6.147, 17.042], [9.247, 7.1, 17.074], [3.994, 3.057, 16.718], [9.254, 5.817, 18.728], [9.165, 7.499, 22.41], [4.074, 0.586, 16.755], [5.663, 9.94, 22.354], [7.49, 9.809, 18.171], [0.415, 7.18, 20.593], [0.35, 5.702, 16.65], [7.373, 0.761, 16.774], [9.162, 9.941, 22.358], [4.08, 9.852, 18.286], [9.165, 0.812, 20.883], [3.914, 8.648, 21.982], [0.264, 9.846, 18.279], [2.164, 7.502, 22.412], [5.722, 0.623, 18.76], [2.143, 1.893, 14.927], [7.416, 9.898, 20.398], [3.913, 7.174, 20.596], [9.071, 8.562, 18.525], [5.838, 8.649, 18.167], [7.974, 8.786, 16.307], [5.704, 1.984, 17.135], [0.414, 1.932, 20.59], [2.232, 1.806, 16.84], [9.091, 3.318, 18.381], [7.415, 7.175, 20.594], [9.161, 4.69, 22.355], [2.104, 6.867, 16.865], [2.156, 3.216, 18.474], [3.523, 8.161, 17.457], [5.664, 2.248, 22.408], [3.91, 4.647, 20.402], [0.398, 4.372, 18.27], [7.275, 3.274, 16.562], [7.412, 4.649, 20.4], [3.913, 1.925, 20.594], [5.662, 4.689, 22.357], [3.913, 3.396, 21.985], [9.166, 2.249, 22.411], [2.161, 0.814, 20.88], [3.868, 5.691, 16.713], [5.664, 7.499, 22.408], [7.414, 3.396, 21.983], [2.164, 4.691, 22.364], [0.996, 4.091, 14.539], [0.586, 0.694, 14.767], [5.358, 9.519, 13.47], [0.312, 0.582, 16.732], [0.793, 5.775, 12.92], [6.002, 7.469, 15.222], [9.022, 4.184, 13.868], [10.251, 8.318, 14.191], [0.86, 9.434, 12.315], [6.943, 4.279, 13.967], [8.888, 6.082, 12.413], [7.66, 0.196, 11.835], [3.747, 0.829, 14.227]]}, "run_times": ["melt and quench of 2 cells with the learned potential PET-MAD, 64 runs (157 atoms): 3,216 to 5,076 s each on 4 vCPUs (AMD EPYC).", "r²SCAN relaxation, 128 runs (157 atoms): 80 to 782 s each on 16 vCPUs (AMD EPYC, Intel Xeon).", "HSE06 single point, 4 runs (157 atoms): 375 to 654 s each on 16 vCPUs (AMD EPYC)."]}